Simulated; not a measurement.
{"formula": "Ba4ZnGa3", "space_group": "Pmm2", "property": "Bader charges", "method": {"name": "r²SCAN, with Bader's analysis of the density", "program": "our DFT code", "known_error": "In our tests on over 100 crystals, our DFT code's and VASP's mean charges of an element differed by 0.01 e in the median, and by about 0.3 e at most, in perchlorates, where our DFT code's match a calculation with all the electrons."}, "notes": ["Sites are numbered by element in the order of the structure's list, and are given only where an element's atoms differ by 0.05 e or more.", "A Bader charge is not an oxidation state: in a salt it's usually smaller, and in an alloy it also counts how the atoms share the space.", "Our own script averages the atoms' charges, and gives any maximum of the density on a bond between two like atoms of a non-metal or metalloid to those atoms.", "Electrons between the atoms, as in an electride, count as an atom's unless the density has a maximum there."], "caution": "The crystal's structure or ground state is in some doubt; see the notes after the results.", "values": {"mean_charges_e": {"Ba": 1.02, "Zn": -0.84, "Ga": -1.09}, "charges_of_unlike_sites_e": {"Ba1": 1.03, "Ba2": 1.04, "Ba3": 1.05, "Ba4": 0.98, "Ga1": -1.05, "Ga2": -1.15, "Ga3": -1.06}, "mean_basin_volumes_Å3": {"Ba": 34.3, "Zn": 31.8, "Ga": 35.9}}, "structure": {"cell": {"a": 4.606, "b": 5.376, "c": 11.168}, "sites": [["Ba", "1a", 0, 0, 0], ["Ba", "1b", 0, 0.5, 0.4975], ["Ba", "1c", 0.5, 0, 0.7029], ["Ba", "1d", 0.5, 0.5, 0.2025], ["Zn", "1a", 0, 0, 0.3116], ["Ga", "1b", 0, 0.5, 0.8007], ["Ga", "1c", 0.5, 0, 0.3927], ["Ga", "1d", 0.5, 0.5, 0.9002]], "relaxed_in": "r²SCAN", "starting_structure": "a calculated one from the Alexandria database"}, "ground_state": {"method": "r²SCAN", "program": "our DFT code", "energy_above_hull_meV_per_atom": 31, "magnetic_order": "ferromagnetic", "kind_of_order_is_decided_in_this_method": false}, "notes_on_the_results": {"notes": ["The remaining notes are on the crystal's structure and ground state.", "The magnetic order is undecided, since the lowest states are too close to rank with confidence. DFT often gives a metal weak moments that the real one lacks, so this one's may not be real."]}, "run_times": {"this_property": ["Our DFT code, r²SCAN single point with Bader charges (8 atoms, 336 k-points, spin-polarised): 58 s on 16 vCPUs (AMD EPYC)."]}}